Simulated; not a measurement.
{"formula": "Sn(SCN)2", "space_group": "P-1", "property": "band gap", "method": {"name": "HSE06, without phonons or spin–orbit coupling, but for the values that name the coupling", "program": "dft", "known_error": "In our tests on 150 semiconductors to which it gave 1 to 4 eV, HSE06 missed the measured gap by 0.3 eV on average, and was up to about 1 eV too narrow in ionic ones."}, "notes": ["HSE06's band edges were sought on its k-mesh, at points where the ground state's bands lie at or near their edges, and where its own levels pointed to a narrower gap. So a place that symmetry doesn't fix is usually taken from those bands, and is only rough.", "The change that spin–orbit coupling makes to the gap is from HSE06 made self-consistent with it.", "Coordinates of k are in the reciprocal axes of the conventional cell."], "structure": {"cell": {"a": 4.824, "b": 5.678, "c": 10.234, "alpha": 100.25, "beta": 96.84, "gamma": 93.66}, "sites": [["Sn", "2i", 0.1782, 0.1993, 0.2446], ["C", "2i", 0.1845, 0.3991, 0.8719], ["C", "2i", 0.2027, 0.748, 0.4999], ["N", "2i", 0.0809, 0.7737, 0.5935], ["N", "2i", 0.1402, 0.5904, 0.8498], ["S", "2i", 0.2619, 0.1399, 0.9038], ["S", "2i", 0.3826, 0.7175, 0.3753]], "relaxed_in": "r²SCAN+rVV10", "starting_structure": "a measured one from the Crystallography Open Database"}, "values": {"band_gap_eV": 3.16, "gap_type": "indirect", "valence_top_at": "near k = (0.43, 0.43, −0.38)", "conduction_bottom_at": "zone-boundary point k = (0, 0.5, 0)", "least_direct_gap_eV": 3.25, "least_direct_gap_at": "zone-boundary point k = (0, 0.5, 0)", "band_gap_with_spin_orbit_eV": 3.14, "least_direct_gap_with_spin_orbit_eV": 3.23}, "measured": ["Measured: optical gap 3.37 eV (powder, diffuse reflectance)."], "ground_state": {"method": "r²SCAN+rVV10", "program": "dft", "energy_above_hull_meV_per_atom": 360, "band_gap_eV": 2.61, "band_gap_with_spin_orbit_eV": 2.59, "magnetic_order": "none"}, "run_times": {"this_property": ["HSE06 single point with band energies, 2 runs (14 atoms): 17 s (18 k-points, bands at 2 k-points) and 23 s (40 k-points, bands at 4 k-points) on 16 vCPUs (AMD EPYC).", "HSE06+SOC single point with band energies (14 atoms, 18 k-points, bands at 2 k-points): 83 s on 16 vCPUs (AMD EPYC).", "Together these used 33 vCPU-minutes."]}}